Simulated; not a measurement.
{"what": "the F 1s, Si 2p and O 1s XPS lines at a defect", "defect": "a dangling bond on Si, backed by three Si (a centre of the Pb family)", "passivant": "F", "place": "0.9 Å into the Si from interface 1, Si(001) under SiO₂", "stack": "SiO₂ on Si(001) (model 3)", "series": ["XPS lines: one dangling bond's passivants (at H106, a dangling bond on Si, backed by three Si (a centre of the Pb family)) in a stack of SiO₂ on Si(001) (model 3), by the passivant", "XPS lines: F on the dangling bonds in a stack of SiO₂ on Si(001) (model 3)"], "model": "The clean cell has 208 atoms and is 10.9 × 10.9 Å in the plane. It repeats 18 Å of Si and 12 Å of amorphous SiO₂, with no vacuum. In the plane the Si has r²SCAN's lattice constant (a = 5.444 Å). The film is one small, fully bonded network of about 2.2 g/cm³, which stands in for the glass. The channel's atoms with one, two and three bonds to O number 2, 5 and 2 at interface 1, and 2, 5 and 0 at interface 2. The cell is one of 48 networks that were annealed by switching bonds under a model of springs, with six H atoms on chosen sorts of site. The learned potential PET-MAD relaxed the lowest, and r²SCAN chose among eight for a low energy, a clean gap, a small field in the channel and a usual density. The cell was aged until 47 anneals and pushes with PET-MAD proposed nothing that r²SCAN put 0.01 eV lower. r²SCAN then relaxed its atoms and its period. A real interface has many local structures, and this is only one. The disorder of so small a cell leaves a built-in field of about 0.5 V/nm in the film, in HSE06, which shifts its levels with depth.", "method": "XPS binding energies by ΔSCF in VASP 6.6.1, with plane waves to 420 eV and PAW potentials, in the screened hybrid HSE06, the meta-GGA r²SCAN and the GGA PBEsol, each self-consistent. A binding energy is the total energy with one core electron taken from one atom, less the ground state's, with the atoms held. The valence electrons relax about the hole. The hole is spherical and has no spin, and the other core electrons are frozen, so there are no multiplets, spin–orbit splittings, satellites or widths. The structures were relaxed beforehand in our DFT code's HSE06. The runs have the one k-point (¼, ¼, ¼). The electron leaves the cell, and the hole's periodic images are removed by this study's own solution of Komsa and Pasquarello's model, with the layers' calculated optical permittivities. That leaves a lone hole at its nearest interface, with the thick layer on each side going on for ever, and with any layer of under 8.5 Å between them as it is. No layer has free carriers. The defect has the lowest form that a search found near its site, from starts that were built by rule or proposed by learned potentials. It's named as it was built, and its bonds show what it became. Only a few of the added and near atoms have a hole. Most near ones were picked for a bond to an added atom or for the largest change of their potential in our DFT code, so they aren't typical. Each charge has the spin that a search for lower electronic states found in our DFT code, and keeps it with the hole. Of the charges that stayed at the defect, those given are up to three that HSE06 has lowest as the Fermi level crosses the gap of Si, with the one at its top, and the neutral one of a bare O vacancy. None under −4 was tried, and those over +4 only for some impurities and added protons. The defect's own images are removed by that model too, with static permittivities, and its cell is lined up with the clean stack at the far atoms. The PAW files are F, H, O and Si_GW. VASP's warning from BRMIX comes once, as a charged cell's run starts from neutral atoms' densities, and is harmless there. Where mixing didn't settle, a run went on by direct minimisation, and any error from FEXCP is that first try's.", "known_errors": "Against measurements, this study's HSE06 values (r²SCAN's at metals) were off on average by 0.32 eV (28.4%) in 55 shifts of atoms at interfaces or defects (with the right sign in 50 of the 51 of 0.3 eV or more), 0.33 eV (12.1%) in 16 shifts between layers (with the right sign in 16 of the 16 of 0.3 eV or more) and 0.42 eV (42% of a typical shift of 1 eV) in 38 lines counted from another element's or from a metal's Fermi level. Our marks are 25% with nine right signs in ten for each of the first two groups, and 0.5 eV for the third. By those, the first misses. Without GeO₂'s values, whose miss led us to change Ge's PAW file, the first group was 0.29 eV (26.6%) off, and the first misses. 49 more measured values have no calculated one. A measured peak's assignment to a bonding is itself often inferred, and some were measured on another shell, as Ga's and Ge's 3d. Of the shifts in the first two groups, Si's 36 were 0.20 eV (10.8%) off; O's 12 were 0.50 eV (32.1%) off. As a test of the frozen core, HSE06's shifts between gas molecules were set against all-electron ΔSCF in PySCF: F 1s was, on average over 9 shifts, 0.05 eV (3%) off, mostly too large; Si 2p was, on average over 5 shifts, 0.26 eV (12%) too large; O 1s was, on average over 15 shifts, 0.02 eV (1%) off. In r²SCAN, a cell of twice the area moved six shifts in three clean stacks by up to 0.04 eV (4% of a shift of 1 eV), and a 4 × 4 mesh of k-points by up to 0.01. A shift between two layers includes this model's interface dipole. Its error can only be judged from the band offsets, which have the functional's own error too. In our DFT code's HSE06 its barrier for holes from Si into amorphous SiO₂, as a mean over its interfaces, is 0.69 eV (15%) under the median of 4 laboratories' measurements. Over this study's defects the size checks average 0.02, 0.03 and 0.07 eV at charges 0, ±1 and ±2 (about 9, 3 and 6% of the initial-state changes), though far-reaching forms have none. At ±3 and ±4, where few have one, the correction for the defect's images averages 0.4 eV (25%). No higher charge has one, so those are the least sure. ", "conventions": "A shift is positive where the binding energy is higher, and counts from a layer's mean line in the clean stack: Si 2p from that of the Si and O 1s from that of the amorphous SiO₂. A mean line is that of the layer's regular inner atoms, with their mean initial state and the mean screening of up to three of them. A shift's initial-state part is that of the core's Kohn–Sham level in the ground state, and its final-state part is the rest, which comes from how the hole is screened. Each binding energy is calculated as a difference from the same line in a gas, and put on an absolute scale by the measured F 1s at 694.23 eV in HF (as given in Huang, J. Chem. Theory Comput., 20, 7990, 2024), Si 2p at 107.3 eV in SiH₄ (as given in Ozaki, arXiv:1607.05544, 2016) and O 1s at 539.9 eV in H₂O (as given in Huang, J. Chem. Theory Comput., 20, 7990, 2024). A shift uses no measured value. The valence edge of Si is its bulk's, at the layer's middle in the clean stack, in each functional's own bands, and a crystal's includes spin–orbit coupling. Its distance from this cell's last filled level is our DFT code's, with r²SCAN's for PBEsol. A measurement from the Fermi level is higher by that level's height over the edge. An IAO charge is an atom's charge in our DFT code's intrinsic atomic orbitals, in HSE06, without the hole. Atoms keep their numbers in the clean stack. A depth counts from the plane that divides two layers, which an interface's own atoms can lie on either side of. Both interfaces are Si(001) under SiO₂. Added atoms follow the last. A change is an atom's binding energy with the defect, less its own in the clean stack. Places in Å count from the defect's centre, with z across the layers.", "mean_lines_of_the_clean_stack": [{"line": "Si 2p", "layer": "Si", "inner_atoms": 72, "of_which_a_hole_counts_in_the_mean": 1, "shift_eV": "the zero", "Si 2p binding energy from the valence edge of Si, eV": {"HSE06": 99.15, "r²SCAN": 99.28, "PBEsol": 99.6}, "standard_deviation_of_their_initial_state_shifts_in_PBEsol_eV": 0.08, "slope_of_the_layer's_initial_state_shifts_along_z_in_PBEsol_eV_per_nm": -0.02, "part of the line that is screening by the other layers, in the continuum model, eV": 0.02}, {"line": "Si 2p", "layer": "amorphous SiO₂", "inner_atoms": 17, "of_which_a_hole_counts_in_the_mean": 3, "shift_eV": {"HSE06": 4.18, "r²SCAN": 4.29, "PBEsol": 3.9}, "Si 2p binding energy from the valence edge of Si, eV": {"HSE06": 103.33, "r²SCAN": 103.57, "PBEsol": 103.5}, "standard_deviation_of_their_initial_state_shifts_in_PBEsol_eV": 0.23, "slope_of_the_layer's_initial_state_shifts_along_z_in_PBEsol_eV_per_nm": 0.71, "part of the line that is screening by the other layers, in the continuum model, eV": -0.23}, {"line": "O 1s", "layer": "amorphous SiO₂", "inner_atoms": 27, "of_which_a_hole_counts_in_the_mean": 3, "shift_eV": "the zero", "O 1s binding energy from the valence edge of Si, eV": {"HSE06": 532.31, "r²SCAN": 532.62, "PBEsol": 532.79}, "standard_deviation_of_their_initial_state_shifts_in_PBEsol_eV": 0.16, "slope_of_the_layer's_initial_state_shifts_along_z_in_PBEsol_eV_per_nm": 0.71, "part of the line that is screening by the other layers, in the continuum model, eV": -0.23}], "the_same_atoms_in_the_clean_stack": [{"atom": "Si100", "place": "0.9 Å into the Si from interface 1", "bonds_angstrom": {"H106": 1.488, "Si105": 2.307, "Si92": 2.325, "Si93": 2.361}, "iao_charge": 0.04, "Si 2p shift, eV": {"HSE06": 0.0, "r²SCAN": 0.02, "PBEsol": -0.04}, "parts_of_PBEsol's_shift_eV": {"initial_state": -0.34, "final_state": 0.3}}, {"atom": "O108", "place": "0.5 Å into the Si from interface 1", "bonds_angstrom": {"Si97": 1.627, "Si90": 1.687}, "bond_angles_degrees": [118], "iao_charge": -0.89, "O 1s shift, eV": {"HSE06": -1.56, "r²SCAN": -1.56, "PBEsol": -1.54}, "parts_of_PBEsol's_shift_eV": {"initial_state": -0.13, "final_state": -1.41}}], "with_the_defect": [{"charge": "0", "net_spin_moment_mu_B": 0, "Fermi levels at which our DFT code's HSE06 has it lowest of the charges that stayed at the defect, in eV over the valence edge of Si where that layer comes nearest, in a gap of 1.13 eV": [0.0, 1.13], "place": "0.5 Å into the Si from interface 1", "new_bonds_angstrom": {"Si100–F209": 1.61}, "atoms_with_a_hole": [{"atom": "F209", "which": "added", "place": "0.1 Å into the Si from interface 1", "bonds_angstrom": {"Si100": 1.612}, "iao_charge": -0.54, "F 1s binding energy from the valence edge of Si, eV": {"HSE06": 684.9, "r²SCAN": 685.24, "PBEsol": 685.32}}, {"atom": "Si100", "which": "bonded to the added F", "place": "0.9 Å into the Si from interface 1", "bonds_angstrom": {"F209": 1.612, "Si105": 2.308, "Si92": 2.327, "Si93": 2.367}, "iao_charge": 0.58, "Si 2p shift, eV": {"HSE06": 0.99, "r²SCAN": 0.99, "PBEsol": 0.86}, "parts_of_PBEsol's_shift_eV": {"initial_state": 0.45, "final_state": 0.41}, "change_eV": {"HSE06": 1.0, "r²SCAN": 0.97, "PBEsol": 0.89}, "parts_of_PBEsol's_change_eV": {"initial_state": 0.8, "final_state": 0.09}}, {"atom": "O108", "which": "3.7 Å from the defect's centre", "place": "0.5 Å into the Si from interface 1", "bonds_angstrom": {"Si97": 1.625, "Si90": 1.684}, "bond_angles_degrees": [118], "iao_charge": -0.88, "O 1s shift, eV": {"HSE06": -1.61, "r²SCAN": -1.6, "PBEsol": -1.57}, "parts_of_PBEsol's_shift_eV": {"initial_state": -0.18, "final_state": -1.39}, "change_eV": {"HSE06": -0.05, "r²SCAN": -0.04, "PBEsol": -0.04}, "parts_of_PBEsol's_change_eV": {"initial_state": -0.04, "final_state": 0.0}}], "near_atoms_angstrom": {"Si100": [0.49, -0.49, -0.41], "F209": [-0.49, 0.49, 0.41], "Si105": [1.86, -1.57, 1.1], "Si92": [-0.73, -1.91, -1.79], "Si93": [2.04, 0.82, -1.63], "O174": [2.44, -0.27, 1.95], "O107": [-2.51, 1.72, -1.22], "O108": [-1.23, 3.44, -0.06], "O200": [1.26, -2.59, 2.25], "Si82": [0.65, 2.22, -2.92], "Si83": [-2.11, -0.64, -3.17], "Si97": [-2.73, 2.83, -0.06], "Si99": [-1.76, -3.52, -0.42], "O172": [1.13, 1.59, 3.47], "O197": [-3.26, 2.06, 1.25], "Si90": [-0.51, 3.79, -1.55], "Si103": [3.38, -2.96, -0.05], "Si84": [0.75, -3.19, -3.1], "O192": [-2.84, 0.7, 3.44]}, "PBEsol's initial-state changes of the near atoms' lines, with no hole, eV": {"Si100 2p": 0.8, "Si105 2p": -0.02, "Si92 2p": -0.02, "Si93 2p": -0.03, "O174 1s": 0.01, "O107 1s": -0.03, "O108 1s": -0.04, "O200 1s": 0.02, "Si82 2p": 0.02, "Si83 2p": 0.02, "Si97 2p": -0.03, "Si99 2p": 0.0, "O172 1s": -0.03, "O197 1s": -0.03, "Si90 2p": -0.01, "Si103 2p": 0.02, "Si84 2p": 0.04, "O192 1s": -0.04}}], "agreement_of_the_functionals_on_the_changes": {"margin": 0.1, "all methods": {"on_each_atom's_sign": {"agree": 1, "disagree": 0, "too_close_to_tell": 1}, "on_each_pair's_order": {"agree": 1, "disagree": 0}}, "r²SCAN against HSE06": {"on_each_atom's_sign": {"agree": 1, "disagree": 0, "too_close_to_tell": 1}, "on_each_pair's_order": {"agree": 1, "disagree": 0}, "mean_difference": -0.01, "mean_absolute_difference_as_percent_of_the_mean_size": 3.8, "mean_absolute_difference_in_changes_between_atoms_as_percent_of_their_mean_size": 3.8}, "PBEsol against HSE06": {"on_each_atom's_sign": {"agree": 1, "disagree": 0, "too_close_to_tell": 1}, "on_each_pair's_order": {"agree": 1, "disagree": 0}, "mean_difference": -0.05, "mean_absolute_difference_as_percent_of_the_mean_size": 11.4, "mean_absolute_difference_in_changes_between_atoms_as_percent_of_their_mean_size": 11.4}}, "median minutes for one hole on 32 CPUs, with each functional starting from the last one's orbitals": {"PBEsol": 2.3, "r²SCAN": 3.1, "HSE06": 11.5}, "run_times": ["single points of the ground state in VASP, in PBEsol, then r²SCAN, then HSE06, 2 runs (208 atoms): 1,040 to 1,495 s each on 32 vCPUs (AMD EPYC).", "single points with a core hole in VASP, in PBEsol, then r²SCAN, then HSE06, 12 runs (208 atoms): 761 to 1,549 s each on 32 vCPUs (AMD EPYC, Intel Xeon)."]}